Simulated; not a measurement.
{"formula": "Ba2PdO3", "space_group": "Immm", "property": "effective masses", "method": {"name": "r²SCAN without spin–orbit coupling or phonons, as the bare bands' conductivity masses, averaged over each edge's carriers at 300 K", "program": "The DFT code and BoltzTraP2 26.3.1"}, "notes": ["A carrier's mass is the harmonic mean over directions.", "The distance to the next band is the least at one k-point, among the states within 0.1 eV of the edge.", "Values are capped at 50 mₑ. A heavier mass is only rough, and the interpolation's noise can make it far too light.", "Coordinates of k are in the reciprocal axes of the conventional cell."], "caution": "Some of these results are doubtful; see the notes after them.", "structure": {"cell": {"a": 3.847, "b": 4.101, "c": 13.315}, "sites": [["Ba", "4i", 0, 0, 0.3546], ["Pd", "2a", 0, 0, 0], ["O", "2d", 0.5, 0, 0.5], ["O", "4i", 0, 0, 0.1546]], "relaxed_in": "r²SCAN", "starting_structure": "a measured one from the Crystallography Open Database"}, "values": {"electron_mass_mₑ": 0.46, "electron_masses_by_direction_mₑ": {"along b": 0.17, "along c": 2.0, "along a": 6.5}, "electron_density_of_states_mass_mₑ": 1.2, "effective_density_of_conduction_states_at_300_K_per_cm3": 3.5e+19, "conduction_bottom_at": "zone-boundary point k = (0, 0, 1)", "distance_to_the_next_conduction_band_eV": 2.34, "hole_mass_mₑ": 2.0, "hole_masses_by_direction_mₑ": {"along b": 1.1, "along a": 1.8, "along c": "over 50"}, "hole_density_of_states_mass_mₑ": 4.1, "effective_density_of_valence_states_at_300_K_per_cm3": 2.1e+20, "valence_top_at": "zone-boundary point k = (0.5, 0.5, 0)", "distance_to_the_next_valence_band_eV": 0.24}, "ground_state": {"method": "r²SCAN", "program": "dft", "energy_above_hull_meV_per_atom": 0, "magnetic_order": "none"}, "notes_on_the_results": {"notes": ["Holes, whose edge lies at the zone-boundary point k = (0.5, 0.5, 0): 1.09 mₑ along b, 1.79 along a and 1100 along c, with a harmonic mean of 2.04. Their density-of-states mass, with all bands and valleys, is 4.08 mₑ. At the edge's own wavevector, the next band lies 0.35 eV lower. Among the states within 0.1 eV of the edge, that vertical distance falls to about 0.24 eV.", "The gap of these bands, 0.29 eV, is well under HSE06's with spin–orbit coupling, 1.69, so a light band's mass is probably too light.", "The remaining notes are on the crystal's structure and ground state.", "In r²SCAN, a gap as narrow as this crystal's is often half the real one, or less."], "on_the_method": {"known_error": "These bands' gap is far from HSE06's, which our tests don't cover, and a light band's mass can then be off by a factor of two or more."}}, "run_times": {"this_property": ["r²SCAN single point with band energies, 5 runs (6 atoms, 240 k-points): from 9 s (bands at 93 k-points) to 20 s (bands at 320 k-points) on 4 vCPUs, summing to 73 s.", "BoltzTraP2, band interpolation and Boltzmann transport (6 atoms, 3 bands, 591 irreducible k-points): 5 s on 4 vCPUs (Intel Xeon).", "Together these used 5.2 vCPU-minutes."]}}